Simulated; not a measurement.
{"formula": "Mn2Rh2O7", "space_group": "Fd-3m", "property": "Bader charges", "method": {"name": "r²SCAN+U (U = 1.7 eV on Mn), with Bader's analysis of the density", "program": "our DFT code", "known_error": "In our tests on over 100 crystals, our DFT code's and VASP's mean charges of an element differed by 0.01 e in the median, and by about 0.3 e at most, in perchlorates, where our DFT code's match a calculation with all the electrons."}, "notes": ["Sites are numbered by element in the order of the structure's list, and are given only where an element's atoms differ by 0.05 e or more.", "A Bader charge is not an oxidation state: in a salt it's usually smaller, and in an alloy it also counts how the atoms share the space.", "Our own script averages the atoms' charges, and gives any maximum of the density on a bond between two like atoms of a non-metal or metalloid to those atoms.", "Electrons between the atoms, as in an electride, count as an atom's unless the density has a maximum there.", "The remaining notes are on the crystal's structure and ground state.", "r²SCAN+U can choose the wrong magnetic order, or give one to a crystal that really has none."], "caution": "The crystal's structure or ground state is in some doubt; see the notes after the results.", "values": {"mean_charges_e": {"Mn": 1.74, "Rh": 1.74, "O": -0.99}, "charges_of_unlike_sites_e": {"O1": -1.18, "O2": -0.96}, "mean_basin_volumes_Å3": {"Mn": 9.2, "Rh": 10.6, "O": 10.9}}, "structure": {"origin_choice": 2, "cell": {"a": 9.756}, "sites": [["Mn", "16c", 0, 0, 0], ["Rh", "16d", 0.5, 0.5, 0.5], ["O", "8a", 0.125, 0.125, 0.125], ["O", "48f", 0.4092, 0.125, 0.125]], "relaxed_in": "r²SCAN+U (U = 1.7 eV on Mn)", "starting_structure": "a calculated one from the Alexandria database"}, "ground_state": {"method": "r²SCAN+U", "program": "our DFT code", "energy_above_hull_meV_per_atom": 152, "magnetic_order": "ferrimagnetic"}, "notes_on_the_results": {"notes": ["The remaining notes are on the crystal's structure and ground state.", "The crystal comes out as a metal with its U, which suits insulators: a U favours moments, and an order of charges or orbitals that would open a gap can be missed.", "The ground state leaves out spin–orbit coupling, which is strong on Rh, and can change or remove the moments, and with them the order and any gap."]}, "run_times": {"this_property": ["Our DFT code, r²SCAN+U single point with Bader charges (22 atoms, 7×7×7 k-mesh, spin-polarised): 25 s on 16 vCPUs (AMD EPYC)."]}}